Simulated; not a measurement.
{"formula": "RhBO3", "space_group": "R-3c", "property": "effective masses", "method": {"name": "r²SCAN without spin–orbit coupling or phonons, as the bare bands' conductivity masses, averaged over each edge's carriers at 300 K", "program": "The DFT code and BoltzTraP2 26.3.1"}, "notes": ["A carrier's mass is the harmonic mean over directions.", "The distance to the next band is the least at one k-point, among the states within 0.1 eV of the edge.", "Coordinates of k are in the reciprocal axes of the conventional cell.", "The remaining notes are on the crystal's structure and ground state.", "In our tests on compounds of Rh, Ir, Pd, Pt or Au with oxygen or a halogen, the gap in r²SCAN was typically 30 to 50% narrower than HSE06's, which may itself be too wide."], "caution": "Some of these results are doubtful; see the notes after them.", "structure": {"cell": {"a": 4.651, "c": 14.433}, "sites": [["Rh", "6b", 0, 0, 0], ["B", "6a", 0, 0, 0.25], ["O", "18e", 0.295, 0, 0.25]], "relaxed_in": "r²SCAN", "starting_structure": "a calculated one from the Materials Cloud three-dimensional crystals database, as copied in the data set Massive Atomic Diversity"}, "values": {"electron_mass_mₑ": 1.9, "electron_masses_by_direction_mₑ": {"in the ab plane": 1.8, "along c": 2.2}, "electron_density_of_states_mass_mₑ": 4.3, "effective_density_of_conduction_states_at_300_K_per_cm3": 2.2e+20, "conduction_bottom_at": "zone-boundary point k = (0, 0.5, 1)", "distance_to_the_next_conduction_band_eV": 0.61, "hole_mass_mₑ": 3.2, "hole_masses_by_direction_mₑ": {"in the ab plane": 3.6, "along c": 2.6}, "hole_density_of_states_mass_mₑ": 11, "effective_density_of_valence_states_at_300_K_per_cm3": 9.6e+20, "valence_top_at": "near k = (0.35, 0.35, 0)", "distance_to_the_next_valence_band_eV": 0.0}, "ground_state": {"method": "r²SCAN", "program": "dft", "energy_above_hull_meV_per_atom": 0, "magnetic_order": "none"}, "notes_on_the_results": {"notes": ["The gap of these bands, 1.58 eV, is well under HSE06's with spin–orbit coupling, 3.14, but HSE06 can overstate the gaps of such compounds, so either may be the nearer."], "on_the_method": {"known_error": "We have no test on bands as narrow as its holes', whose masses depend strongly on the functional, and whose real carriers often hop as small polarons."}}, "run_times": {"this_property": ["r²SCAN single point with band energies, 4 runs (10 atoms, 100 k-points): from 3 s (bands at 1 k-point) to 14 s (bands at 256 k-points) on 4 vCPUs, summing to 28 s.", "r²SCAN single point with band energies, 3 runs (10 atoms, 100 k-points): from 3 s to 4 s (both of those: bands at 320 k-points) on 16 vCPUs, summing to 11 s.", "BoltzTraP2, band interpolation and Boltzmann transport (10 atoms, 4 bands, 658 irreducible k-points): 37 s on 4 vCPUs (Intel Xeon).", "Together these used 7.3 vCPU-minutes."]}}